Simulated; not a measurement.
{"formula": "Mo8Mn", "space_group": "I4/mmm", "property": "electric field gradients and quadrupole couplings", "method": {"name": "r²SCAN", "program": "dft", "known_error": "In our tests on 74 crystals, none a known magnet or with a U, 83 quadrupole couplings lay typically 10% from the measured ones, but small ones can be far off, and in four salts with nearly degenerate d orbitals Fe's Mössbauer splittings were mostly 1.6 to 3 times too large."}, "notes": ["The gradients are those of the magnetic state, whose order, uneven filling of the orbitals or slight distortion can give a site a gradient or an asymmetry that the structure's symmetry forbids.", "The remaining notes are on the crystal's structure and ground state.", "r²SCAN can give a metal moments that are too large, or that the real one lacks, and can choose the wrong order."], "caution": "Some of these results are doubtful; see the notes after them.", "structure": {"cell": {"a": 9.4, "c": 3.142}, "sites": [["Mo", "8h", 0.3324, 0.3324, 0], ["Mo", "8i", 0.3304, 0, 0], ["Mn", "2a", 0, 0, 0]], "relaxed_in": "r²SCAN", "starting_structure": "a guess, made by putting other elements into a known structure and scaling its cell"}, "values": {"sites": null}, "ground_state": {"method": "r²SCAN", "program": "dft", "energy_above_hull_meV_per_atom": 47, "magnetic_order": "antiferromagnetic"}, "notes_on_the_results": {"notes": ["The gradients are for atoms at rest. Vzz is the tensor's principal value of largest size, in 10²¹ V/m², and η its asymmetry. C_Q is the size of eQVzz/h, for ⁵⁵Mn, which has spin 5/2 and Q = +330 mb (Stone, IAEA, INDC(NDS)-0833, 2021). A site's number counts its element's sites in the structure's order. None is given as a value, since a gradient at Mn didn't settle.", "The gradient at Mn didn't settle, since its Vzz of about −0.28 changes by 0.15 on a coarser mesh of k-points.", "Vzz at other sites: Mo1 +0.22, Mo2 −0.74. Vzz at Mo1 is unsure, since it changes much with the k-points.", "At another element's site that isn't called unsure, a coarser mesh of k-points may change the gradient by up to a quarter, or by 0.04 × 10²¹ V/m² where it is small."]}, "run_times": {"this_property": ["r²SCAN single point with electric field gradients, 2 runs (18 atoms, spin-polarised): 43 s (324 k-points) and 59 s (650 k-points) on 16 vCPUs (AMD EPYC)."]}}